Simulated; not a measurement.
{"formula": "Al2(CN2)3", "space_group": "R-3c", "property": "large polarons", "method": {"name": "r²SCAN, by Fröhlich's model and Feynman's solution of it, from the band masses, the Born charges and the vibrations at Γ", "program": "dft", "known_error": "In our tests on six simple semiconductors and halides, the electrons' coupling lay within 20% of the value that follows from measurements in five (listed by Devreese, arXiv:cond-mat/0004497) and was half of it in CuCl (whose measured phonon we took from memory), and holes, edges of d or f bands and compounds of Pb, Bi or Po weren't tested."}, "notes": ["Masses are in electron masses, at the polar phonons' energy from each band edge, and α is the Fröhlich coupling. The model leaves out short-range forces, which can trap a carrier whatever its α.", "Here k is in the reciprocal vectors of the cell that is given.", "The remaining notes are on the crystal's structure and ground state.", "The gap in r²SCAN is typically 20 to 30% too narrow, by our tests."], "caution": "Some of these results are doubtful; see the notes after them.", "structure": {"cell": {"a": 5.429, "c": 27.472}, "sites": [["Al", "12c", 0, 0, 0.1652], ["C", "18e", 0.3137, 0, 0.25], ["N", "36f", 0.001, 0.3874, 0.54]], "relaxed_in": "r²SCAN", "starting_structure": "a calculated one from the Alexandria database"}, "values": {"electron_frohlich_coupling": 2.16, "electron_polaron_binding_meV": 188, "electron_polaron_mass_m_e": 1.5, "hole_frohlich_coupling": 3.95, "hole_polaron_binding_meV": 355, "hole_polaron_mass_m_e": 7.5, "mean_longitudinal_polar_phonon_meV": 85}, "ground_state": {"method": "r²SCAN", "program": "dft", "energy_above_hull_meV_per_atom": 70, "magnetic_order": "none"}, "notes_on_the_results": {"notes": ["ε∞ is 3.57 and ε₀ is 8.60, and 1/ε∞ − 1/ε₀, as a mean over directions, is 0.164. The longitudinal polar modes that screen most lie between 61 and 95 meV.", "Electrons, at Γ: the conductivity mass is 1.0, and α uses ⟨√m⟩² = 1.0. Summed over the polar modes, α is 2.16, and with a mean phonon of 85 meV the length √(ħ/2mω) is 6.6 Å. The polaron is bound by 188 meV, and its mass is 1.5.", "Holes, at a point near k = (0.07, 0.07, 0): the conductivity mass is 2.8, and α uses ⟨√m⟩² = 3.4. Summed over the polar modes, α is 3.95, and with a mean phonon of 85 meV the length √(ħ/2mω) is 3.6 Å. The polaron is bound by 355 meV, and its mass is 7.5. So heavy a carrier, with so short a length, may really be a small polaron, which this model doesn't describe."]}, "run_times": {"this_property": ["r²SCAN DFPT Γ-point phonons, permittivity and Born charges with their ground state (22 atoms, 49 k-points, further k-points of its own for the field's response): 25 s on 16 vCPUs (AMD EPYC).", "r²SCAN single point with band energies, 2 runs (22 atoms, 49 k-points): 7 s (bands at 56 k-points) and 10 s (bands at 197 k-points) on 16 vCPUs (AMD EPYC).", "Together these used 11 vCPU-minutes."]}}